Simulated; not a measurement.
{"film": "amorphous In–Ga–Zn oxide (In:Ga:Zn = 2:1:3)", "defect": "two H in an oxygen vacancy", "method": "Plane-wave PAW DFT in VASP 6.6.1, with the potentials In_d, Ga_d_GW, Zn, O and H, at 450 eV, in a periodic amorphous cell of about 72 metal atoms, made self-consistent at the one k-point (¼, ¼, ¼). Each run begins with a rough one in PBEsol, which in a charged cell gives a BRMIX warning, as it starts from neutral atoms. Every run is a single point at a structure that r²SCAN relaxed in our DFT code, in a cell that a learned potential had quenched. A defect's structure is a minimum from a search about one site. It needn't be the lowest there, nor its charge the stable one. The cell has one defect for about 100 O, and a uniform background cancels any charge. Its O are matched to the perfect film's by the least movement, which also names any vacant site, and a distance from the defect is from the nearest of that site and its H. r²SCAN and LAK are meta-GGAs, and HSE06 is a screened hybrid. A shift is a core electron's binding energy, as XPS sees it, less its element's mean in the perfect cell. An initial-state shift has no hole, and is that of the depth of r²SCAN's 1s level, for the metals too. A shift with the hole comes from the cost in total energy of taking an electron from one atom's O 1s, In 3d, Ga 2p or Zn 2p shell and out of the cell, while the valence electrons relax, without spin, and the atoms and the other core electrons are held. That cost less the 1s level's depth is set against its mean over eight O, or two atoms of that metal, drawn at random from the perfect cell, and the difference is added to the initial-state shift. A defect's cell is aligned with the perfect one on the levels of the half of the atoms that lie furthest from the defect. The atoms described are any hydroxyl's O, the nearest metal to any H on metal and, where electrons are trapped, the nearby metal or pair of metals whose spheres gain most s electrons in r²SCAN. Beside an H, those must also match the metals that hold the electrons in our DFT code. If that leaves no O or no metal, the most changed one is added, which is that within 4 Å whose 1s level the defect moves most, up or down. In, Ga and Zn count as bonded to O within 2.65, 2.35 and 2.5 Å, and to H within 2.45, 2.2 and 2.25, and H to O within 1.3.", "film's_making": "The film is modelled by 7 cubic, periodic and stoichiometric cells of 162 atoms, with no surface and no hydrogen of their own. A learned potential cooled each from a melt, at 10 K/ps from 1,900 to 700 K, at no pressure. 3 more of this film's cells were dropped for beginning to crystallise. r²SCAN relaxed the cells to zero pressure, though a cube keeps a shear stress of about 1 GPa, and aged them: it put a vacancy (neutral, and +2) or a proton at each O, or a hydride beside each metal atom, relaxed, undid that and relaxed again, and kept any form that was over 0.04 eV lower with no O–O or metal–metal bond. A wider search can still find lower ones. A sputtered or ALD film isn't made so, and its structure may differ.", "known_errors": "An initial-state shift can have the wrong sign beside a defect: in our first 450 or so defects, r²SCAN's hole added 0.4 to 1.0 eV at a hydroxyl, and took 0.3 to 1.0 eV from a metal with trapped electrons, 0.2 ± 0.1 from a hydride's metal and 0.1 ± 0.2 from an O beside a vacancy. Beside a charged defect that was alone, with no free carriers, the shifts would be roughly 0.2 eV higher for each positive charge and lower for each negative one, which can be 100% of them, and that isn't added. The few drawn atoms leave the zero of the shifts with a hole unsure by about 0.04 eV, or 8% of a shift of 0.5 eV. In five defects' cells, a cutoff of 600 eV or four k-points moved r²SCAN's shifts by at most 0.01 eV, or 2% of their mean size. Between gases, such shifts were within about 5% of those of PySCF with all electrons, though each metal had only two or three gases. No larger cell was tried, and no second code has repeated a film.", "lab_check": "Against hydroxyls' measured O 1s shifts in eight crystalline hydroxides and oxyhydroxides, r²SCAN's were 14% (0.16 eV) off on average, mostly too small, which passes our bar of 25%. LAK's and HSE06's were 12% off. In amorphous InGaZnO₄, ZnGa₂O₄ and ZnAl₂O₄, seven separations of O 1s from a metal's line, less the same in that metal's own oxide, were 92% (0.23 eV) off in r²SCAN, which misses that bar, though the sources themselves scatter by 0.1 to 0.3 eV. The shifts of metal–metal bonds in GaSe and InSe had the right sign and were 33% too small, but are too few for a test. No shift at a vacancy or a hydride was checked.", "series": "XPS shifts: pairs of H in oxygen vacancies in amorphous In–Ga–Zn oxide (In:Ga:Zn = 2:1:3)", "cell": {"name": "cell 5, site 154", "atoms_with_no_defect": "In24 Ga12 Zn36 O90", "side_Å": 12.71, "film's_density_g/cm³": 6.06}, "charge": "+2", "hydrogen_is": "one H on metal and a hydroxyl", "metals_about_the_vacant_site_in_the_perfect_film": "In3Zn", "atoms_within_4_Å_of_the_defect_or_described_below,_by_their_numbers_in_this_cell,_xyz_in_Å": "the vacant site: 0.02 0.39 -0.24; H 161: 0.00 0.00 0.00; H 162: 3.07 -2.16 -0.34; O 112: 2.23 -2.01 0.12; In 1: 1.70 0.06 0.89; In 4: -1.81 -0.41 -0.81; O 141: -1.86 1.76 -0.63; Zn 52: -0.98 2.16 1.14; Zn 45: 0.84 -2.60 -1.29; O 97: 4.10 -3.77 -1.95; In 9: 1.15 0.83 -2.49; O 89: -0.67 -0.19 -2.70; O 96: 1.00 2.14 1.43; O 142: 0.62 -1.32 2.19; O 137: 2.55 0.97 -0.84; Zn 65: 1.71 -2.98 1.85; O 81: -0.95 -2.49 -0.59; Zn 58: -1.06 -2.19 1.34; O 155: 1.68 -1.58 -2.74; Zn 50: 5.66 -2.78 -1.33; Ga 32: 3.04 -4.97 -1.07; Zn 40: 4.02 0.11 -1.96; O 82: 5.69 -3.03 0.76; In 17: 4.75 -1.66 2.14; O 122: 4.83 -1.38 -2.75; O 134: 1.32 -4.51 -1.45; O 133: 3.32 -3.01 2.81; O 110: -2.85 -1.33 0.94; O 120: 3.58 0.21 1.94; In 22: 3.34 -2.64 -3.63; O 154: 0.21 2.77 -2.60; O 150: 5.37 0.52 -0.50; O 77: -2.31 1.35 2.32; O 152: 3.73 -5.57 0.56; Ga 27: -1.64 2.95 -2.22; Zn 56: 1.42 3.78 0.63; O 87: 0.81 -4.61 1.64; Zn 55: 5.41 -4.87 1.40", "atoms": [{"line": "O 1s of atom 112", "is": "a hydroxyl's O", "neighbours_(and_how_many_O_each_metal_has)": "Zn at 2.06 Å (4 O), Zn at 2.07 Å (4 O), In at 2.27 Å (5 O); H at 0.967 Å", "from_the_defect_Å": 0.97, "in_the_perfect_film": "Zn at 2.03 Å (4 O), Zn at 2.05 Å (4 O), Zn at 2.17 Å (4 O), In at 2.21 Å (6 O)", "moved_from_there_Å": 0.36, "initial-state_shift_in_r²SCAN_eV": 1.19, "of_which_the_change_from_the_perfect_film_eV": 1.33, "shift_with_the_hole_eV": {"r²SCAN": 1.87, "LAK": 2.05, "HSE06": 1.91}}, {"line": "In 3d of atom 1", "is": "the nearest metal to an H on metal", "neighbours": "O at 2.13, 2.16, 2.19, 2.25 and 2.27 Å; H at 1.92 Å; nearest metal Zn at 3.20 Å", "from_the_defect_Å": 1.92, "in_the_perfect_film": "O at 2.10, 2.17, 2.18, 2.20, 2.21 and 2.25 Å; nearest metal Zn at 3.05 Å", "moved_from_there_Å": 0.09, "initial-state_shift_in_r²SCAN_eV": 0.53, "of_which_the_change_from_the_perfect_film_eV": 0.75, "shift_with_the_hole_eV": {"r²SCAN": 0.33, "LAK": 0.36, "HSE06": 0.37}}], "other_atoms_within_4_Å": {"columns": "the atom (and its neighbours), its distance from the defect in Å, its initial-state shift in r²SCAN, and the change in that from the perfect film, in eV", "rows": ["In 4 (5 O and 1 H, was 6 O) 2.03 0.35 0.22", "O 141 (InGaZn2) 2.36 0.20 0.39", "Zn 52 (4 O, was 5 O) 2.45 0.19 0.28", "Zn 45 (4 O) 2.46 0.09 0.29", "O 97 (InGaZn2) 2.50 0.22 0.11", "In 9 (5 O, was 6 O) 2.56 0.71 0.62", "O 89 (In2Zn2) 2.61 0.10 0.35", "O 96 (InZn3) 2.62 0.93 0.46", "O 142 (In2Zn2) 2.63 0.80 0.23", "O 137 (In3Zn) 2.67 0.55 0.53", "Zn 65 (4 O) 2.71 -0.05 0.14", "O 81 (InZn3) 2.73 0.32 0.17", "Zn 58 (4 O) 2.78 0.36 0.10", "O 155 (In2Zn2) 2.84 -0.11 0.30", "Zn 50 (5 O) 2.85 -0.16 -0.01", "Ga 32 (4 O) 2.90 0.24 0.04", "Zn 40 (4 O) 2.95 0.27 0.20", "O 82 (In2Zn2) 2.97 0.23 0.04", "In 17 (5 O) 3.03 0.39 0.14", "O 122 (In2Zn2) 3.09 -0.30 0.06", "O 134 (GaZn3) 3.13 0.26 0.12", "O 133 (InZn2) 3.27 -0.20 0.21", "O 110 (In2Zn2) 3.28 0.05 0.06", "O 120 (In2Zn) 3.33 0.56 0.37", "In 22 (6 O) 3.34 -0.12 0.11", "O 154 (InGa2) 3.36 0.42 0.32", "O 150 (In2Zn2) 3.53 -0.23 0.05", "O 77 (Zn4) 3.54 -0.03 0.03", "O 152 (GaZn3) 3.59 0.59 -0.01", "Ga 27 (5 O) 3.63 0.10 0.21", "Zn 56 (3 O) 3.77 1.09 0.10", "O 87 (GaZn2) 3.88 -0.06 0.08", "Zn 55 (4 O) 3.98 0.17 0.02"]}, "initial-state_shifts_in_r²SCAN_of_the_cell's_88_O_other_than_a_hydroxyl's": {"mean_change_from_the_perfect_film_of_the_19_within_4_Å_eV": 0.2, "greatest_eV": {"here": 0.93, "at_the_same_sites_in_the_perfect_film": 0.69}, "number_over_+0.8_eV": {"here": 1, "at_the_same_sites_in_the_perfect_film": 0}}, "rough_addition_to_the_shifts_beside_the_defect_if_it_were_alone,_with_no_background_or_free_carriers,_as_a_point_charge_in_the_film's_calculated_static_permittivity_eV": 0.37, "mean_seconds_for_one_hole_on_16_vCPUs,_with_the_last_two_starting_from_r²SCAN's_orbitals": {"the start in PBEsol": 302, "r²SCAN": 447, "LAK": 546, "HSE06": 2509}, "run_times": ["r²SCAN ground state, with core levels and field gradients, in VASP, 2 runs (162 to 163 atoms): 600 s each on 16 vCPUs (AMD EPYC, Intel Xeon).", "single points with a core hole in r²SCAN, then LAK, then HSE06, in VASP, 2 runs (163 atoms): 3,752 to 3,857 s each on 16 vCPUs (AMD EPYC).", "LAK ground state, with core levels and field gradients, in VASP (163 atoms): 681 s on 16 vCPUs (AMD EPYC).", "HSE06 ground state, with core levels and field gradients, in VASP (163 atoms): 2,560 s on 16 vCPUs (Intel Xeon)."]}